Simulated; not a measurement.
{"material": "monolayer PtSe₂ on Ru(11-20)", "family": "contacts to monolayer semiconductors", "design": {"channel": "PtSe2", "contact": "Ru", "face": "(11-20)"}, "system": "monolayer PtSe₂ on Ru(11-20)", "channel": "PtSe₂", "contact": "Ru", "contact_structure": "hcp", "contact_face": "(11-20)", "method": "One unstrained sheet on a slab of the contact, relaxed in r²SCAN+rVV10 by our DFT code, with 0.1 eV of Gaussian smearing, from a structure that the learned potential PET-MAD had chosen and relaxed. The free sheet's HSE06 band edges, with spin–orbit shifts from r²SCAN in VASP, are placed by the electrostatic potential at the sheet's innermost atoms. The values are the cells' weighted mean.", "check_against_measurements": {"summary": "Against published spectra of 18 monolayers on clean conductors (such as those of Bruix et al.), hole barriers were 0.20 eV off (root mean square, and 0.64 at worst), and the change from one channel to another 0.13 eV off, while three monolayer transistors' electron barriers (Xing et al. and Liu et al.) were 0.16 to 0.63 eV under the calculated ones. The change from one contact to another is much less sure: in those spectra it was 0.23 eV off, no better than predicting no change (0.20), and in devices, mostly of thicker flakes that were calculated as one sheet, it was 0.34 eV off against 0.42, a gain that rests on one laboratory's series, with only 5 of 14 large calculated changes measured at half their size or more. One more measured contact gave no result, as its relaxation didn't settle. A later comparison, with one spectrum each of MoSSe, WSSe, PtTe₂, phosphorene, arsenene and PbI₂ (such as that of Sakano et al.), was worse: their hole barriers were 0.38 eV off (0.73 for phosphorene), and a change of channel 0.41 eV, against 0.73 for predicting none. Beyond those, only the dichalcogenides of Mo and W, PtSe₂, InSe and GaSe were compared. The other properties, the metallic compounds and most of the other contacts weren't.", "properties": {"electron barrier": {"bar": "missed, with an error of 0.23 eV in a change of contact in spectra, against 0.20 for predicting no change, though it met the bar in devices and, over all the spectra, for a change of channel", "least_change_taken_as_resolved": "0.45 eV"}, "hole barrier": {"bar": "missed, with an error of 0.23 eV in a change of contact in spectra, against 0.20 for predicting no change, though it met the bar in devices and, over all the spectra, for a change of channel", "least_change_taken_as_resolved": "0.45 eV"}}, "failed": {"a barrier's change between two contacts, against spectra": "an error in a change of 0.23 eV, against a bar of 0.40 and 0.20 for predicting no change, though it beat that against devices"}}, "limits": "This is an ideal, clean and static contact to an undoped sheet, unlike a metal that is evaporated straight onto one. The free sheet's edges are moved rigidly, which leaves out the contact's screening of the gap and the mixing of their states. Barriers read from transistors can be far lower. Only pure Fe, Co and Ni have spin, and no charge density wave is looked for. The sheet can shift one thin slab's work function by up to about 0.3 eV.", "caution": "Some of these results are doubtful; see the notes after them.", "definitions": "The electron barrier is the sheet's conduction edge less the Fermi level, and the hole barrier the Fermi level less its valence edge. The spacing is between the two facing planes of atoms. The work of separation parts the two without letting either relax.", "free_sheet": {"structure": "1T", "lattice_A": [3.684, 3.684], "ionisation_energy_eV": 5.874, "electron_affinity_eV": 4.133}, "values": {"electron_barrier_eV": 1.673, "hole_barrier_eV": 0.068, "work_function_of_slab_underside_eV": 4.453, "vacuum_level_change_on_adding_sheet_eV": 0.697, "rigid_work_of_separation_J_per_m2": 4.382, "spacing_between_outer_planes_A": 1.541}, "cells": [{"contact_thickness": "6 planes", "contact_strains": [0.0164, -0.0016], "area_A2": 141.08, "weight": 0.5, "values": {"electron_barrier_eV": 1.682, "hole_barrier_eV": 0.059, "work_function_of_slab_underside_eV": 4.51, "vacuum_level_change_on_adding_sheet_eV": 0.631, "rigid_work_of_separation_J_per_m2": 4.434, "spacing_between_outer_planes_A": 1.529}, "largest_force_eV_per_A": 0.028, "structure_from_learned_potential": {"cell_A": [[-1.842, 9.572, 0.0], [-14.738, 0.0, 0.0], [0.0, 0.0, 25.349]], "symbols": ["Pt", "Se", "Se", "Pt", "Se", "Se", "Pt", "Se", "Se", "Pt", "Se", "Se", "Pt", "Se", "Se", "Pt", "Se", "Se", "Pt", "Se", "Se", "Pt", "Se", "Se", "Pt", "Se", "Se", "Pt", "Se", "Se", "Pt", "Se", "Se", "Pt", "Se", "Se", "Ru", "Ru", "Ru", "Ru", "Ru", "Ru", "Ru", "Ru", "Ru", "Ru", "Ru", "Ru", "Ru", "Ru", "Ru", "Ru", "Ru", "Ru", "Ru", "Ru", "Ru", "Ru", "Ru", "Ru", "Ru", "Ru", "Ru", "Ru", "Ru", "Ru", "Ru", "Ru", "Ru", "Ru", "Ru", "Ru", "Ru", "Ru", "Ru", "Ru", "Ru", "Ru", "Ru", "Ru", "Ru", "Ru", "Ru", "Ru", "Ru", "Ru", "Ru", "Ru", "Ru", "Ru", "Ru", "Ru", "Ru", "Ru", "Ru", "Ru", "Ru", "Ru", "Ru", "Ru", "Ru", "Ru", "Ru", "Ru", "Ru", "Ru", "Ru", "Ru", "Ru", "Ru", "Ru", "Ru", "Ru", "Ru", "Ru", "Ru", "Ru", "Ru", "Ru", "Ru"], "positions_A": [[-26.166, 4.86, 16.528], [-26.305, 6.752, 18.236], [-24.103, 6.2, 15.376], [-27.912, 8.534, 17.948], [-28.842, 10.757, 17.892], [-25.909, 9.246, 15.565], [-30.535, 10.632, 16.018], [-29.664, 14.02, 18.306], [-27.646, 12.623, 14.757], [-22.6, 4.872, 17.011], [-22.501, 6.984, 18.257], [-20.188, 5.989, 14.752], [-24.323, 8.062, 17.009], [-24.232, 10.211, 18.205], [-22.51, 9.399, 14.788], [-26.478, 10.875, 17.466], [-26.369, 13.2, 18.089], [-24.1, 12.635, 15.418], [-18.744, 4.982, 16.661], [-19.066, 7.113, 17.833], [-16.704, 6.231, 15.573], [-21.025, 7.844, 16.372], [-20.831, 9.886, 17.818], [-18.486, 9.402, 15.186], [-22.51, 11.27, 16.693], [-22.411, 13.491, 18.05], [-20.443, 12.397, 15.433], [-14.982, 5.131, 16.954], [-15.15, 7.241, 18.349], [-13.164, 6.088, 15.054], [-17.031, 8.259, 16.959], [-17.103, 10.342, 18.246], [-14.405, 8.931, 14.708], [-18.948, 11.297, 17.011], [-18.752, 13.478, 18.145], [-16.844, 12.801, 15.187], [-0.112, 0.086, 13.602], [-4.468, 1.386, 13.511], [-8.956, 2.713, 13.522], [-13.433, 4.146, 13.56], [-3.201, 5.484, 13.565], [-7.718, 6.895, 13.634], [-12.161, 8.159, 13.605], [-15.746, 7.12, 13.515], [-5.398, 8.383, 13.7], [-8.092, 0.198, 13.534], [-12.621, 1.567, 13.601], [-2.245, 2.967, 13.577], [-6.795, 4.345, 13.517], [-11.139, 5.648, 13.658], [-14.322, 8.889, 12.194], [-2.26, 0.675, 12.244], [-6.681, 2.046, 12.228], [-11.16, 3.405, 12.25], [-0.912, 4.788, 12.246], [-5.375, 6.166, 12.202], [-9.88, 7.49, 12.249], [-13.529, 6.377, 12.213], [-3.228, 7.77, 12.258], [-7.734, 9.116, 12.216], [-10.354, 0.902, 12.252], [-14.839, 2.289, 12.232], [-4.567, 3.656, 12.226], [-8.994, 5.03, 12.245], [-12.106, 8.205, 10.91], [0.0, 0.0, 10.91], [-4.474, 1.368, 10.91], [-8.948, 2.735, 10.91], [-13.422, 4.102, 10.91], [-3.158, 5.47, 10.91], [-7.632, 6.838, 10.91], [-11.273, 5.698, 10.91], [-15.747, 7.065, 10.91], [-5.483, 8.433, 10.91], [-8.114, 0.228, 10.91], [-12.588, 1.595, 10.91], [-2.325, 2.963, 10.91], [-6.799, 4.33, 10.91], [-9.869, 7.521, 9.568], [-14.343, 8.889, 9.568], [-2.237, 0.684, 9.568], [-6.711, 2.051, 9.568], [-11.185, 3.419, 9.568], [-0.921, 4.786, 9.568], [-5.395, 6.154, 9.568], [-9.036, 5.014, 9.568], [-13.51, 6.382, 9.568], [-3.246, 7.749, 9.568], [-7.72, 9.117, 9.568], [-10.352, 0.912, 9.568], [-14.826, 2.279, 9.568], [-4.562, 3.647, 9.568], [-7.632, 6.838, 8.211], [-12.106, 8.205, 8.211], [0.0, 0.0, 8.211], [-4.474, 1.368, 8.211], [-8.948, 2.735, 8.211], [-13.422, 4.102, 8.211], [-3.158, 5.47, 8.211], [-6.799, 4.33, 8.211], [-11.273, 5.698, 8.211], [-15.747, 7.065, 8.211], [-5.483, 8.433, 8.211], [-8.114, 0.228, 8.211], [-12.588, 1.595, 8.211], [-2.325, 2.963, 8.211], [-5.395, 6.154, 7.0], [-9.869, 7.521, 7.0], [-14.343, 8.889, 7.0], [-2.237, 0.684, 7.0], [-6.711, 2.051, 7.0], [-11.185, 3.419, 7.0], [-0.921, 4.786, 7.0], [-4.562, 3.647, 7.0], [-9.036, 5.014, 7.0], [-13.51, 6.382, 7.0], [-3.246, 7.749, 7.0], [-7.72, 9.117, 7.0], [-10.352, 0.912, 7.0], [-14.826, 2.279, 7.0]]}, "structure_after_dft": {"cell_A": [[-1.842, 9.572, 0.0], [-14.738, 0.0, 0.0], [0.0, 0.0, 25.349]], "symbols": ["Pt", "Se", "Se", "Pt", "Se", "Se", "Pt", "Se", "Se", "Pt", "Se", "Se", "Pt", "Se", "Se", "Pt", "Se", "Se", "Pt", "Se", "Se", "Pt", "Se", "Se", "Pt", "Se", "Se", "Pt", "Se", "Se", "Pt", "Se", "Se", "Pt", "Se", "Se", "Ru", "Ru", "Ru", "Ru", "Ru", "Ru", "Ru", "Ru", "Ru", "Ru", "Ru", "Ru", "Ru", "Ru", "Ru", "Ru", "Ru", "Ru", "Ru", "Ru", "Ru", "Ru", "Ru", "Ru", "Ru", "Ru", "Ru", "Ru", "Ru", "Ru", "Ru", "Ru", "Ru", "Ru", "Ru", "Ru", "Ru", "Ru", "Ru", "Ru", "Ru", "Ru", "Ru", "Ru", "Ru", "Ru", "Ru", "Ru", "Ru", "Ru", "Ru", "Ru", "Ru", "Ru", "Ru", "Ru", "Ru", "Ru", "Ru", "Ru", "Ru", "Ru", "Ru", "Ru", "Ru", "Ru", "Ru", "Ru", "Ru", "Ru", "Ru", "Ru", "Ru", "Ru", "Ru", "Ru", "Ru", "Ru", "Ru", "Ru", "Ru", "Ru", "Ru", "Ru"], "positions_A": [[-25.743, 4.786, 16.728], [-26.414, 6.738, 18.191], [-24.162, 6.247, 15.319], [-27.942, 8.548, 17.678], [-28.866, 10.767, 17.836], [-25.952, 9.21, 15.625], [-30.625, 10.757, 16.029], [-29.635, 14.12, 18.086], [-27.647, 12.757, 14.752], [-22.862, 4.79, 17.154], [-22.552, 6.961, 18.247], [-20.198, 5.976, 14.735], [-24.331, 8.066, 17.002], [-24.241, 10.238, 18.165], [-22.554, 9.541, 14.841], [-26.492, 10.876, 17.422], [-26.353, 13.038, 18.441], [-24.175, 12.683, 15.442], [-18.835, 5.091, 16.667], [-19.205, 7.264, 17.753], [-16.821, 6.39, 15.555], [-21.126, 7.963, 16.299], [-20.889, 9.909, 17.864], [-18.57, 9.573, 14.991], [-22.548, 11.312, 16.695], [-22.538, 13.62, 18.032], [-20.437, 12.474, 15.527], [-15.026, 5.278, 16.807], [-15.209, 7.354, 18.237], [-13.462, 6.196, 14.781], [-17.183, 8.406, 16.938], [-17.184, 10.471, 18.219], [-14.427, 9.036, 14.77], [-19.166, 11.524, 17.416], [-18.726, 13.791, 18.125], [-16.874, 12.888, 15.144], [-0.062, 0.075, 13.583], [-4.489, 1.418, 13.55], [-8.993, 2.696, 13.538], [-13.43, 4.108, 13.515], [-3.204, 5.474, 13.568], [-7.721, 6.924, 13.676], [-12.159, 8.172, 13.614], [-15.677, 7.127, 13.545], [-5.434, 8.348, 13.658], [-8.104, 0.188, 13.573], [-12.604, 1.607, 13.607], [-2.255, 2.952, 13.638], [-6.823, 4.352, 13.532], [-11.186, 5.611, 13.729], [-14.304, 8.903, 12.2], [-2.257, 0.664, 12.255], [-6.685, 2.051, 12.23], [-11.152, 3.405, 12.206], [-0.921, 4.775, 12.248], [-5.377, 6.148, 12.183], [-9.885, 7.491, 12.254], [-13.522, 6.382, 12.199], [-3.243, 7.768, 12.241], [-7.746, 9.13, 12.22], [-10.356, 0.894, 12.239], [-14.854, 2.285, 12.228], [-4.59, 3.654, 12.224], [-9.019, 5.047, 12.254], [-12.106, 8.205, 10.927], [0.0, 0.0, 10.927], [-4.474, 1.368, 10.927], [-8.948, 2.735, 10.927], [-13.422, 4.102, 10.927], [-3.158, 5.47, 10.927], [-7.632, 6.838, 10.927], [-11.273, 5.698, 10.927], [-15.747, 7.065, 10.927], [-5.483, 8.433, 10.927], [-8.114, 0.228, 10.927], [-12.588, 1.595, 10.927], [-2.325, 2.963, 10.927], [-6.799, 4.33, 10.927], [-9.869, 7.521, 9.584], [-14.343, 8.889, 9.584], [-2.237, 0.684, 9.584], [-6.711, 2.051, 9.584], [-11.185, 3.419, 9.584], [-0.921, 4.786, 9.584], [-5.395, 6.154, 9.584], [-9.036, 5.014, 9.584], [-13.51, 6.382, 9.584], [-3.246, 7.749, 9.584], [-7.72, 9.117, 9.584], [-10.352, 0.912, 9.584], [-14.826, 2.279, 9.584], [-4.562, 3.647, 9.584], [-7.632, 6.838, 8.227], [-12.106, 8.205, 8.227], [0.0, 0.0, 8.227], [-4.474, 1.368, 8.227], [-8.948, 2.735, 8.227], [-13.422, 4.102, 8.227], [-3.158, 5.47, 8.227], [-6.799, 4.33, 8.227], [-11.273, 5.698, 8.227], [-15.747, 7.065, 8.227], [-5.483, 8.433, 8.227], [-8.114, 0.228, 8.227], [-12.588, 1.595, 8.227], [-2.325, 2.963, 8.227], [-5.395, 6.154, 6.993], [-9.869, 7.521, 6.993], [-14.343, 8.889, 6.993], [-2.237, 0.684, 6.993], [-6.711, 2.051, 6.993], [-11.185, 3.419, 6.993], [-0.921, 4.786, 6.993], [-4.562, 3.647, 6.993], [-9.036, 5.014, 6.993], [-13.51, 6.382, 6.993], [-3.246, 7.749, 6.993], [-7.72, 9.117, 6.993], [-10.352, 0.912, 6.993], [-14.826, 2.279, 6.993]]}}, {"contact_thickness": "7 planes", "contact_strains": [0.0164, -0.0016], "area_A2": 141.08, "weight": 0.5, "values": {"electron_barrier_eV": 1.665, "hole_barrier_eV": 0.077, "work_function_of_slab_underside_eV": 4.396, "vacuum_level_change_on_adding_sheet_eV": 0.762, "rigid_work_of_separation_J_per_m2": 4.33, "spacing_between_outer_planes_A": 1.553}, "largest_force_eV_per_A": 0.023, "structure_from_learned_potential": {"cell_A": [[-1.842, 9.572, 0.0], [-14.738, 0.0, 0.0], [0.0, 0.0, 26.704]], "symbols": ["Pt", "Se", "Se", "Pt", "Se", "Se", "Pt", "Se", "Se", "Pt", "Se", "Se", "Pt", "Se", "Se", "Pt", "Se", "Se", "Pt", "Se", "Se", "Pt", "Se", "Se", "Pt", "Se", "Se", "Pt", "Se", "Se", "Pt", "Se", "Se", "Pt", "Se", "Se", "Ru", "Ru", "Ru", "Ru", "Ru", "Ru", "Ru", "Ru", "Ru", "Ru", "Ru", "Ru", "Ru", "Ru", "Ru", "Ru", "Ru", "Ru", "Ru", "Ru", "Ru", "Ru", "Ru", "Ru", "Ru", "Ru", "Ru", "Ru", "Ru", "Ru", "Ru", "Ru", "Ru", "Ru", "Ru", "Ru", "Ru", "Ru", "Ru", "Ru", "Ru", "Ru", "Ru", "Ru", "Ru", "Ru", "Ru", "Ru", "Ru", "Ru", "Ru", "Ru", "Ru", "Ru", "Ru", "Ru", "Ru", "Ru", "Ru", "Ru", "Ru", "Ru", "Ru", "Ru", "Ru", "Ru", "Ru", "Ru", "Ru", "Ru", "Ru", "Ru", "Ru", "Ru", "Ru", "Ru", "Ru", "Ru", "Ru", "Ru", "Ru", "Ru", "Ru", "Ru", "Ru", "Ru", "Ru", "Ru", "Ru", "Ru", "Ru", "Ru", "Ru", "Ru", "Ru", "Ru", "Ru", "Ru"], "positions_A": [[-26.168, 4.854, 17.878], [-26.304, 6.746, 19.588], [-24.1, 6.2, 16.732], [-27.911, 8.528, 19.302], [-28.842, 10.751, 19.245], [-25.906, 9.242, 16.916], [-30.532, 10.625, 17.369], [-29.662, 14.014, 19.66], [-27.642, 12.617, 16.107], [-22.602, 4.87, 18.368], [-22.498, 6.984, 19.61], [-20.187, 5.982, 16.101], [-24.323, 8.059, 18.364], [-24.233, 10.209, 19.56], [-22.512, 9.402, 16.136], [-26.479, 10.871, 18.818], [-26.372, 13.196, 19.441], [-24.102, 12.639, 16.77], [-18.744, 4.975, 18.006], [-19.066, 7.105, 19.181], [-16.697, 6.232, 16.923], [-21.026, 7.837, 17.717], [-20.837, 9.878, 19.169], [-18.485, 9.4, 16.546], [-22.514, 11.268, 18.047], [-22.411, 13.487, 19.401], [-20.436, 12.387, 16.784], [-14.981, 5.126, 18.309], [-15.15, 7.236, 19.704], [-13.162, 6.082, 16.411], [-17.03, 8.255, 18.314], [-17.101, 10.339, 19.601], [-14.402, 8.925, 16.055], [-18.951, 11.29, 18.372], [-18.756, 13.475, 19.496], [-16.839, 12.799, 16.544], [-0.122, 0.094, 14.956], [-4.468, 1.387, 14.86], [-8.955, 2.715, 14.872], [-13.439, 4.148, 14.91], [-3.201, 5.487, 14.919], [-7.724, 6.897, 14.99], [-12.162, 8.159, 14.957], [-15.748, 7.12, 14.865], [-5.392, 8.38, 15.055], [-8.092, 0.193, 14.884], [-12.623, 1.566, 14.954], [-2.238, 2.968, 14.928], [-6.792, 4.341, 14.866], [-11.134, 5.646, 15.016], [-14.323, 8.891, 13.538], [-2.26, 0.674, 13.585], [-6.682, 2.045, 13.571], [-11.162, 3.406, 13.596], [-0.912, 4.788, 13.588], [-5.375, 6.166, 13.545], [-9.88, 7.488, 13.592], [-13.528, 6.378, 13.555], [-3.226, 7.77, 13.602], [-7.732, 9.115, 13.56], [-10.354, 0.902, 13.596], [-14.837, 2.289, 13.572], [-4.565, 3.656, 13.57], [-8.992, 5.03, 13.589], [-12.106, 8.205, 12.267], [0.0, 0.0, 12.267], [-4.474, 1.368, 12.267], [-8.948, 2.735, 12.267], [-13.422, 4.102, 12.267], [-3.158, 5.47, 12.267], [-7.632, 6.838, 12.267], [-11.273, 5.698, 12.267], [-15.747, 7.065, 12.267], [-5.483, 8.433, 12.267], [-8.114, 0.228, 12.267], [-12.588, 1.595, 12.267], [-2.325, 2.963, 12.267], [-6.799, 4.33, 12.267], [-9.869, 7.521, 10.919], [-14.343, 8.889, 10.919], [-2.237, 0.684, 10.919], [-6.711, 2.051, 10.919], [-11.185, 3.419, 10.919], [-0.921, 4.786, 10.919], [-5.395, 6.154, 10.919], [-9.036, 5.014, 10.919], [-13.51, 6.382, 10.919], [-3.246, 7.749, 10.919], [-7.72, 9.117, 10.919], [-10.352, 0.912, 10.919], [-14.826, 2.279, 10.919], [-4.562, 3.647, 10.919], [-7.632, 6.838, 9.554], [-12.106, 8.205, 9.554], [0.0, 0.0, 9.554], [-4.474, 1.368, 9.554], [-8.948, 2.735, 9.554], [-13.422, 4.102, 9.554], [-3.158, 5.47, 9.554], [-6.799, 4.33, 9.554], [-11.273, 5.698, 9.554], [-15.747, 7.065, 9.554], [-5.483, 8.433, 9.554], [-8.114, 0.228, 9.554], [-12.588, 1.595, 9.554], [-2.325, 2.963, 9.554], [-5.395, 6.154, 8.22], [-9.869, 7.521, 8.22], [-14.343, 8.889, 8.22], [-2.237, 0.684, 8.22], [-6.711, 2.051, 8.22], [-11.185, 3.419, 8.22], [-0.921, 4.786, 8.22], [-4.562, 3.647, 8.22], [-9.036, 5.014, 8.22], [-13.51, 6.382, 8.22], [-3.246, 7.749, 8.22], [-7.72, 9.117, 8.22], [-10.352, 0.912, 8.22], [-14.826, 2.279, 8.22], [-3.158, 5.47, 7.0], [-7.632, 6.838, 7.0], [-12.106, 8.205, 7.0], [0.0, 0.0, 7.0], [-4.474, 1.368, 7.0], [-8.948, 2.735, 7.0], [-13.422, 4.102, 7.0], [-2.325, 2.963, 7.0], [-6.799, 4.33, 7.0], [-11.273, 5.698, 7.0], [-15.747, 7.065, 7.0], [-5.483, 8.433, 7.0], [-8.114, 0.228, 7.0], [-12.588, 1.595, 7.0]]}, "structure_after_dft": {"cell_A": [[-1.842, 9.572, 0.0], [-14.738, 0.0, 0.0], [0.0, 0.0, 26.704]], "symbols": ["Pt", "Se", "Se", "Pt", "Se", "Se", "Pt", "Se", "Se", "Pt", "Se", "Se", "Pt", "Se", "Se", "Pt", "Se", "Se", "Pt", "Se", "Se", "Pt", "Se", "Se", "Pt", "Se", "Se", "Pt", "Se", "Se", "Pt", "Se", "Se", "Pt", "Se", "Se", "Ru", "Ru", "Ru", "Ru", "Ru", "Ru", "Ru", "Ru", "Ru", "Ru", "Ru", "Ru", "Ru", "Ru", "Ru", "Ru", "Ru", "Ru", "Ru", "Ru", "Ru", "Ru", "Ru", "Ru", "Ru", "Ru", "Ru", "Ru", "Ru", "Ru", "Ru", "Ru", "Ru", "Ru", "Ru", "Ru", "Ru", "Ru", "Ru", "Ru", "Ru", "Ru", "Ru", "Ru", "Ru", "Ru", "Ru", "Ru", "Ru", "Ru", "Ru", "Ru", "Ru", "Ru", "Ru", "Ru", "Ru", "Ru", "Ru", "Ru", "Ru", "Ru", "Ru", "Ru", "Ru", "Ru", "Ru", "Ru", "Ru", "Ru", "Ru", "Ru", "Ru", "Ru", "Ru", "Ru", "Ru", "Ru", "Ru", "Ru", "Ru", "Ru", "Ru", "Ru", "Ru", "Ru", "Ru", "Ru", "Ru", "Ru", "Ru", "Ru", "Ru", "Ru", "Ru", "Ru", "Ru", "Ru"], "positions_A": [[-26.194, 4.862, 17.849], [-26.402, 6.757, 19.489], [-24.099, 6.149, 16.721], [-27.963, 8.553, 19.095], [-28.868, 10.778, 19.212], [-25.926, 9.188, 16.951], [-30.622, 10.663, 17.407], [-29.719, 14.045, 19.618], [-27.665, 12.631, 16.096], [-22.621, 4.818, 18.356], [-22.545, 6.92, 19.607], [-20.168, 5.935, 16.075], [-24.353, 8.001, 18.357], [-24.289, 10.191, 19.508], [-22.53, 9.472, 16.161], [-26.523, 10.882, 18.749], [-26.408, 13.216, 19.377], [-24.082, 12.623, 16.753], [-18.825, 4.972, 17.97], [-19.174, 7.123, 19.108], [-16.715, 6.318, 16.9], [-21.116, 7.867, 17.656], [-20.885, 9.809, 19.213], [-18.523, 9.428, 16.506], [-22.53, 11.213, 18.047], [-22.442, 13.466, 19.421], [-20.398, 12.372, 16.835], [-15.046, 5.176, 18.266], [-15.208, 7.28, 19.66], [-13.207, 6.12, 16.332], [-17.138, 8.28, 18.332], [-17.156, 10.359, 19.607], [-14.417, 8.945, 16.084], [-19.109, 11.353, 18.643], [-18.771, 13.609, 19.445], [-16.833, 12.839, 16.513], [-0.144, 0.131, 14.966], [-4.483, 1.404, 14.886], [-8.979, 2.699, 14.886], [-13.429, 4.138, 14.882], [-3.195, 5.471, 14.931], [-7.726, 6.944, 15.02], [-12.163, 8.148, 14.97], [-15.764, 7.165, 14.867], [-5.402, 8.349, 15.045], [-8.1, 0.167, 14.915], [-12.647, 1.569, 14.954], [-2.217, 2.933, 14.964], [-6.822, 4.354, 14.866], [-11.137, 5.624, 15.017], [-14.316, 8.895, 13.535], [-2.273, 0.66, 13.579], [-6.691, 2.049, 13.567], [-11.163, 3.393, 13.57], [-0.916, 4.776, 13.583], [-5.372, 6.16, 13.527], [-9.879, 7.492, 13.578], [-13.532, 6.383, 13.56], [-3.238, 7.778, 13.588], [-7.738, 9.133, 13.551], [-10.356, 0.892, 13.587], [-14.838, 2.293, 13.555], [-4.583, 3.648, 13.569], [-9.009, 5.047, 13.59], [-12.106, 8.205, 12.273], [0.0, 0.0, 12.273], [-4.474, 1.368, 12.273], [-8.948, 2.735, 12.273], [-13.422, 4.102, 12.273], [-3.158, 5.47, 12.273], [-7.632, 6.838, 12.273], [-11.273, 5.698, 12.273], [-15.747, 7.065, 12.273], [-5.483, 8.433, 12.273], [-8.114, 0.228, 12.273], [-12.588, 1.595, 12.273], [-2.325, 2.963, 12.273], [-6.799, 4.33, 12.273], [-9.869, 7.521, 10.931], [-14.343, 8.889, 10.931], [-2.237, 0.684, 10.931], [-6.711, 2.051, 10.931], [-11.185, 3.419, 10.931], [-0.921, 4.786, 10.931], [-5.395, 6.154, 10.931], [-9.036, 5.014, 10.931], [-13.51, 6.382, 10.931], [-3.246, 7.749, 10.931], [-7.72, 9.117, 10.931], [-10.352, 0.912, 10.931], [-14.826, 2.279, 10.931], [-4.562, 3.647, 10.931], [-7.632, 6.838, 9.567], [-12.106, 8.205, 9.567], [0.0, 0.0, 9.567], [-4.474, 1.368, 9.567], [-8.948, 2.735, 9.567], [-13.422, 4.102, 9.567], [-3.158, 5.47, 9.567], [-6.799, 4.33, 9.567], [-11.273, 5.698, 9.567], [-15.747, 7.065, 9.567], [-5.483, 8.433, 9.567], [-8.114, 0.228, 9.567], [-12.588, 1.595, 9.567], [-2.325, 2.963, 9.567], [-5.395, 6.154, 8.236], [-9.869, 7.521, 8.236], [-14.343, 8.889, 8.236], [-2.237, 0.684, 8.236], [-6.711, 2.051, 8.236], [-11.185, 3.419, 8.236], [-0.921, 4.786, 8.236], [-4.562, 3.647, 8.236], [-9.036, 5.014, 8.236], [-13.51, 6.382, 8.236], [-3.246, 7.749, 8.236], [-7.72, 9.117, 8.236], [-10.352, 0.912, 8.236], [-14.826, 2.279, 8.236], [-3.158, 5.47, 6.991], [-7.632, 6.838, 6.991], [-12.106, 8.205, 6.991], [0.0, 0.0, 6.991], [-4.474, 1.368, 6.991], [-8.948, 2.735, 6.991], [-13.422, 4.102, 6.991], [-2.325, 2.963, 6.991], [-6.799, 4.33, 6.991], [-11.273, 5.698, 6.991], [-15.747, 7.065, 6.991], [-5.483, 8.433, 6.991], [-8.114, 0.228, 6.991], [-12.588, 1.595, 6.991]]}}], "notes_on_the_results": {"notes": ["in the first cell, the atoms of the sheet's lowest plane differ in height by 0.9 Å, so the barriers are means over unlike places", "in the second cell, the atoms of the sheet's lowest plane differ in height by 0.9 Å, so the barriers are means over unlike places", "a bond in the sheet has changed by over 10%, so the barriers only say where the free sheet's edges would lie"]}, "run_times": ["starting structure from the learned potential PET-MAD, 2 runs (120 to 134 atoms): 117 to 179 s each on 16 vCPUs (AMD EPYC).", "r²SCAN+rVV10 relaxation in our DFT code, 2 runs (120 to 134 atoms): 1,228 to 3,268 s each on 60 vCPUs (AMD EPYC).", "r²SCAN+rVV10 single point in our DFT code, 2 runs (120 to 134 atoms): 320 to 344 s each on 60 vCPUs (AMD EPYC).", "r²SCAN+rVV10 single points on the whole and its two parts in our DFT code, 2 runs (120 to 134 atoms): 244 to 350 s each on 60 vCPUs (AMD EPYC)."]}